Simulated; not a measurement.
{"material": "amorphous Si₆₀Al₂₉Zr₁₁ oxide", "family": "silicate glasses and oxynitrides", "design": {"base": "Si", "second": "Zr", "second_percent": 11, "third": "Al", "third_percent": 29, "fourth": null, "fourth_percent": 0, "nitrogen": 0}, "nominal_atomic_percent": {"Al": 10.16, "O": 64.97, "Si": 21.02, "Zr": 3.85}, "method": "One cell of this glass, which learned potentials quenched from the melt and DFT then relaxed. One cell's values scatter about the glass's. Springs kept the hot anions from pairing. So fast a quench leaves more disorder than a real glass has, and the composition may really crystallise or unmix. VASP then calculated the cells in r²SCAN+rVV10 at one k-point, without spin. A cell counts as relaxed if no force is over 0.15 eV/Å. A learned potential proposes how the ions follow a strain or a field, and directions in which it slides are pinned. That can leave one cell's modulus a fifth too high. The moduli are Voigt's averages, an upper bound. Neighbours are counted within 1.32 times the cation's usual distance to its three nearest anions, and their means are over the cations. The mean bond length averages each kind of bond's median. The formation energy is from the elements' crystals and molecules, whose runs had their own cutoff and k-meshes, with no correction. The electrons' responses are plain r²SCAN's. The spectrum is of independent electrons on a finer mesh, with the empty bands raised by HSE06's shift. Tauc's line is fitted where α is 30,000 to 200,000 per cm, and no gap is given where it ends well below the cells' lowest transitions. The index is at 633 nm, from ε∞ in a finite field, with that spectrum's dispersion.", "check_against_measurements": {"summary": "Against measurements on dense films and bulk glasses of oxides and oxynitrides, this method's mean error, and its root-mean-square error in a change, were: density 1% low and 5% (45 cases); Young's modulus 18% low and 21% (29 cases); index 1% high and 3% (34 cases); dielectric constant κ 3% low and 37% (76 cases); Tauc gap 13% low and 23% (31 cases, and 1 with no value). Over amorphous materials of all sorts, they were 1% high and 2% for 50 bond lengths, and 1% high and 13% for 53 coordination numbers. No formation energy or thermal conductivity was compared.", "properties": {"density": {"bar": "met", "least_change_taken_as_resolved": "12%"}, "Young's modulus": {"bar": "missed, with an error in a change of 21% (23% among films), against a bar of 11% and 64% for predicting no change", "least_change_taken_as_resolved": "26%"}, "refractive index": {"bar": "missed, with an error in a change of 4.1% among films, against a bar of 3.5% and 19% for predicting no change", "least_change_taken_as_resolved": "7%"}, "dielectric constant κ": {"bar": "missed, with an error in a change of 37% (45% among films), against a bar of 15% and 90% for predicting no change", "least_change_taken_as_resolved": "57%"}, "Tauc gap": {"bar": "missed, with an error in a change of 23%, against a bar of 9% and 39% for predicting no change", "least_change_taken_as_resolved": "26%"}, "mean bond length": {"bar": "missed, with an error in a change of 2.7% among films, against a bar of 2% and 22% for predicting no change", "least_change_taken_as_resolved": "4%"}, "mean coordination number": {"bar": "missed, with an error in a change of 13% (15% among films), against a bar of 10% and 69% for predicting no change", "least_change_taken_as_resolved": "17%"}}}, "atoms_in_the_cell": {"Al": 10, "O": 65, "Si": 21, "Zr": 4}, "density_g_per_cm3": 2.764, "youngs_modulus_gpa": 85.626, "mean_coordination": 4.257, "mean_bond_length_angstrom": 1.741, "formation_energy_ev_per_atom": -3.084, "static_dielectric_constant": 6.141, "refractive_index": 1.588, "tauc_gap_ev": 5.821, "bulk_modulus_gpa": 50.09, "shear_modulus_gpa": 35.234, "electronic_dielectric_constant": 2.485, "hse06_gap_between_levels_at_gamma_ev": 5.564, "failures": [], "structure_from_the_learned_potential": {"cubic_cell_side_angstrom": 11.109, "positions_angstrom": {"Al": [[0.285, 8.181, 7.193], [3.999, 3.656, 6.189], [8.818, 3.383, 2.832], [4.122, 9.618, 0.138], [9.647, 10.585, 6.617], [9.042, 7.456, 9.354], [8.383, 8.931, 2.948], [7.545, 0.922, 7.424], [7.092, 10.765, 0.442], [4.611, 6.41, 0.474]], "O": [[8.989, 10.471, 3.56], [9.134, 0.19, 8.139], [6.903, 8.671, 3.779], [10.24, 1.817, 9.962], [2.866, 6.707, 2.889], [9.641, 4.814, 3.353], [5.87, 9.673, 10.718], [2.919, 5.904, 0.199], [4.289, 8.667, 3.783], [2.944, 4.984, 6.491], [5.288, 8.763, 8.308], [1.124, 0.574, 1.497], [3.755, 2.242, 7.235], [0.783, 2.122, 3.822], [4.82, 4.545, 3.062], [3.548, 10.543, 7.441], [3.563, 2.905, 4.651], [8.082, 0.151, 5.87], [1.14, 5.486, 9.368], [10.852, 9.456, 1.69], [4.176, 8.115, 1.138], [0.424, 6.081, 2.087], [0.945, 10.605, 3.881], [1.489, 7.25, 6.411], [2.229, 9.244, 2.18], [1.228, 5.462, 4.508], [6.22, 0.715, 1.501], [10.196, 10.366, 10.437], [7.936, 3.647, 10.434], [10.356, 0.69, 5.414], [8.302, 9.588, 1.154], [7.777, 8.65, 9.167], [6.115, 6.303, 1.742], [7.578, 5.745, 6.813], [5.781, 7.104, 10.359], [5.719, 3.893, 8.833], [3.827, 0.013, 0.855], [5.582, 7.095, 5.544], [9.887, 4.432, 8.825], [6.074, 0.155, 7.827], [2.285, 4.126, 2.581], [5.265, 4.702, 0.091], [7.897, 2.571, 7.421], [9.323, 5.39, 0.839], [7.02, 5.494, 4.199], [9.21, 7.416, 2.639], [7.302, 4.034, 2.083], [10.023, 2.742, 1.599], [0.348, 4.961, 6.853], [10.138, 9.022, 6.398], [8.523, 2.047, 3.9], [1.771, 0.87, 6.028], [1.994, 0.671, 8.677], [7.921, 0.559, 10.351], [3.911, 2.231, 2.088], [4.957, 2.119, 10.766], [8.027, 6.047, 9.52], [5.468, 9.68, 5.804], [3.199, 3.808, 9.791], [5.572, 4.376, 6.088], [1.01, 3.801, 0.178], [10.415, 6.997, 8.252], [1.081, 9.363, 8.171], [3.046, 9.468, 9.925], [9.824, 7.854, 10.859]], "Si": [[2.107, 4.794, 10.476], [9.823, 9.27, 0.459], [1.596, 5.686, 6.066], [8.857, 0.631, 4.484], [6.243, 8.465, 9.591], [6.41, 5.689, 5.704], [1.668, 5.645, 3.003], [1.002, 10.271, 2.29], [3.711, 3.408, 3.177], [5.184, 10.045, 7.328], [11.032, 5.433, 8.309], [6.307, 5.092, 2.836], [4.781, 3.58, 10.092], [0.784, 0.834, 4.766], [9.897, 6.003, 2.302], [2.78, 1.027, 7.283], [9.398, 0.479, 9.76], [2.304, 10.159, 8.731], [4.772, 1.281, 1.045], [5.625, 8.487, 4.705], [3.368, 8.196, 2.579]], "Zr": [[7.575, 4.294, 8.21], [7.313, 5.387, 0.141], [9.914, 3.599, 10.723], [0.888, 2.474, 1.863]]}}, "structure_relaxed_by_dft": {"cubic_cell_side_angstrom": 11.08, "positions_angstrom": {"Al": [[0.269, 8.156, 7.157], [4.051, 3.684, 6.23], [8.781, 3.365, 2.819], [4.106, 9.596, 0.139], [9.608, 10.541, 6.592], [9.006, 7.409, 9.293], [8.366, 8.907, 2.927], [7.528, 0.92, 7.412], [7.081, 10.712, 0.437], [4.591, 6.393, 0.46]], "O": [[8.969, 10.45, 3.528], [9.11, 0.18, 8.112], [6.883, 8.669, 3.757], [10.244, 1.791, 9.924], [2.877, 6.676, 2.866], [9.621, 4.78, 3.353], [5.85, 9.647, 10.674], [2.898, 5.897, 0.198], [4.27, 8.651, 3.768], [3.005, 5.022, 6.507], [5.254, 8.745, 8.266], [1.118, 0.572, 1.487], [3.754, 2.26, 7.244], [0.761, 2.132, 3.813], [4.802, 4.579, 3.062], [3.521, 10.538, 7.432], [3.606, 2.947, 4.687], [8.043, 0.138, 5.856], [1.151, 5.483, 9.319], [10.814, 9.416, 1.685], [4.176, 8.092, 1.125], [0.425, 6.049, 2.086], [0.945, 10.577, 3.877], [1.487, 7.239, 6.382], [2.214, 9.207, 2.162], [1.283, 5.419, 4.501], [6.24, 0.681, 1.529], [10.183, 10.303, 10.391], [7.883, 3.626, 10.377], [10.312, 0.677, 5.397], [8.279, 9.526, 1.133], [7.753, 8.619, 9.124], [6.12, 6.301, 1.72], [7.645, 5.806, 6.78], [5.744, 7.076, 10.301], [5.647, 3.865, 8.813], [3.833, 11.072, 0.915], [5.584, 7.106, 5.537], [9.86, 4.412, 8.789], [6.046, 0.172, 7.818], [2.293, 4.091, 2.562], [5.23, 4.679, 0.108], [7.885, 2.568, 7.391], [9.274, 5.367, 0.842], [7.017, 5.493, 4.185], [9.198, 7.392, 2.647], [7.268, 4.01, 2.077], [9.967, 2.719, 1.586], [0.393, 4.921, 6.828], [10.08, 8.973, 6.357], [8.47, 2.048, 3.898], [1.761, 0.886, 6.018], [1.965, 0.695, 8.669], [7.914, 0.546, 10.329], [3.965, 2.214, 2.143], [4.95, 2.086, 10.771], [7.98, 6.012, 9.465], [5.434, 9.694, 5.775], [3.153, 3.75, 9.816], [5.652, 4.403, 6.171], [0.955, 3.828, 0.185], [10.386, 6.965, 8.204], [1.055, 9.362, 8.12], [3.014, 9.466, 9.909], [9.793, 7.792, 10.802]], "Si": [[2.074, 4.786, 10.458], [9.801, 9.206, 0.442], [1.635, 5.674, 6.057], [8.809, 0.626, 4.469], [6.216, 8.441, 9.544], [6.452, 5.73, 5.696], [1.681, 5.613, 2.986], [0.992, 10.239, 2.283], [3.724, 3.41, 3.193], [5.152, 10.04, 7.304], [11.005, 5.408, 8.269], [6.297, 5.095, 2.823], [4.743, 3.542, 10.096], [0.77, 0.84, 4.759], [9.866, 5.974, 2.3], [2.761, 1.057, 7.278], [9.388, 0.456, 9.728], [2.272, 10.151, 8.709], [4.79, 1.257, 1.091], [5.607, 8.495, 4.687], [3.361, 8.171, 2.559]], "Zr": [[7.477, 4.294, 8.128], [7.279, 5.365, 0.124], [9.857, 3.566, 10.666], [0.861, 2.471, 1.854]]}}, "run_times": ["melt and quench on the learned potential PET-MAD-S 1.6 (with VASP's single points, to correct its pressure), 6 runs (97 to 100 atoms): 4,078 to 9,006 s each on 4 vCPUs (AMD EPYC, Intel Xeon).", "r²SCAN+rVV10 relaxation in VASP, 6 runs (97 to 100 atoms): 207 to 566 s each on 16 vCPUs (AMD EPYC, Intel Xeon).", "r²SCAN response to a field in VASP, 4 runs (100 atoms): 680 to 2,068 s each on 16 vCPUs (AMD EPYC, Intel Xeon).", "r²SCAN+rVV10 force constants in VASP, 4 runs (100 atoms): 500 to 614 s each on 16 vCPUs (AMD EPYC).", "r²SCAN+rVV10 elastic constants in VASP, 6 runs (97 to 100 atoms): 611 to 1,380 s each on 16 vCPUs (AMD EPYC, Intel Xeon).", "HSE06 levels in VASP, 4 runs (100 atoms): 140 to 184 s each on 16 vCPUs (AMD EPYC, Intel Xeon).", "r²SCAN optical spectrum in VASP, 4 runs (100 atoms): 410 to 607 s each on 16 vCPUs (AMD EPYC)."]}